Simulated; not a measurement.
{"formula": "KMo2O2Cl7", "space_group": "C2/c", "property": "surface energy and band edges", "of": {"face": "(0 0 1)", "termination": "Cl, with Cl at 1.41 Å beneath it as cut"}, "method": {"name": "r²SCAN+U+rVV10 (U = 2.7 eV on Mo) on a slab", "program": "dft", "known_error": "Magnets with a gap are untested, and on ten faces of other crystals ionisation energies were on average 0.8 eV too low in r²SCAN and 0.4 eV off in HSE06, and up to 1.7 and 1.1 too low. No slab in those tests had a U."}, "notes": ["The slab was started in the crystal's magnetic order, and no other was tried at the face.", "The band edges are the crystal's own, and leave out the face's states in the gap.", "The moments are sizes, for each element's outermost atoms, however deep those lie. Each is within a sphere whose radius is about 0.4 of its atom's shortest bond, so a change in that bond at the face changes the value by that alone.", "The cut isn't flat, but goes round some atoms.", "The cut breaks 6.4 K–Cl (3.22 to 3.28 Å) bonds per nm², for the two new faces together.", "In the slab's middle, the orbitals that have a U started from the crystal's own filling. Near its faces they went on from a thinner slab's, which had started from that too. The free atoms were slightly shaken. The outer ions' other fillings weren't searched, and one may lie lower.", "The slab is bare and stoichiometric. A learned potential (PET-OMat) chose its cut and starting positions, from which r²SCAN+U+rVV10 relaxed it, with its middle held. A reconstruction may have been missed.", "The remaining notes are on the crystal's structure and ground state.", "r²SCAN+U+rVV10 can choose the wrong magnetic order, or give one to a crystal that really has none.", "A U can give moments to a compound with one d electron that really has none, as it does the metal SrVO₃, and VO₂, whose ions really pair."], "caution": "The crystal's structure or ground state is in some doubt; see the notes after the results.", "structure": {"cell": {"a": 10.948, "b": 11.439, "c": 10.179, "beta": 110.25}, "sites": [["K", "4e", 0, 0.0842, 0.25], ["Mo", "8f", 0.1167, 0.2592, 0.6621], ["O", "8f", 0.2422, 0.171, 0.2919], ["Cl", "4e", 0, 0.5908, 0.25], ["Cl", "8f", 0.0108, 0.322, 0.4334], ["Cl", "8f", 0.1352, 0.1632, 0.8793], ["Cl", "8f", 0.1621, 0.0791, 0.5815]], "relaxed_in": "r²SCAN+U+rVV10 (U = 2.7 eV on Mo)", "starting_structure": "a calculated one from the Materials Project", "slab": {"atoms": 72, "thickness_A": 28.7, "surface_cell": {"a": 7.92, "b": 7.92, "gamma": 92.5}}}, "values": {"surface_energy_J_per_m2": 0.17, "ionisation_energy_eV": 7.69, "electron_affinity_eV": 5.14, "gap_at_face_eV": 2.28, "filled_surface_states_above_valence_top_eV": 0.27, "tensile_surface_stress_averaged_over_directions_N_per_m": 0.1, "outer_atoms_move_out_from_slab_middle_A": {"Cl": -0.02}, "moment_within_spheres_of_topmost_atoms_μB": {"Mo": 0.4}, "their_moment_within_spheres_in_the_crystal_μB": {"Mo": 0.4}}, "ground_state": {"method": "r²SCAN+U+rVV10", "program": "dft", "energy_above_hull_meV_per_atom": 7, "magnetic_order": "ferromagnetic", "kind_of_order_is_decided_in_this_method": false}, "notes_on_the_results": {"notes": ["A calculation of the band edges in HSE06 failed.", "The remaining notes are on the crystal's structure and ground state.", "The magnetic order is undecided, since the lowest states are too close to rank with confidence.", "The gap depends on the order: in r²SCAN+U+rVV10 and on the same k-points, another state, with opposed spins and no net moment, has a gap that is 0.10 eV wider.", "The gap in r²SCAN+U+rVV10 may be too narrow, but a U on Mo or W can also open a gap in a crystal that is really a metal."]}, "run_times": {"this_property": ["The learned potential PET-OMat, first guess at the structure, which DFT may not use (24 atoms): 14 s on 4 vCPUs (AMD EPYC).", "The learned potential PET-OMat, screening and relaxations of candidate slabs, 3 runs (at most 96 atoms): from 1.9 min (1 face) to 11 min (13 faces) on 16 vCPUs (AMD EPYC), summing to 16 min.", "r²SCAN+U+rVV10 relaxation in a fixed cell, 11 runs (spin-polarised): from 38 s (24 atoms, 20 k-points, 6 steps) to 4.2 min (72 atoms, 4 k-points, cell with vacuum, 10 steps) on 16 vCPUs, summing to 25 min.", "r²SCAN+U+rVV10 single point, 15 runs (spin-polarised): from 15 s (24 atoms, 20 k-points) to 1.8 min (72 atoms, 9 k-points, cell with vacuum) on 16 vCPUs (AMD EPYC), summing to 12 min.", "r²SCAN+U+rVV10 single point with band energies, 5 runs (spin-polarised): from 9 s (24 atoms, 12 k-points, bands at 1 k-point) to 4.0 min (72 atoms, 6 k-points, bands at 17 k-points, cell with vacuum) on 16 vCPUs (AMD EPYC), summing to 15 min.", "HSE06 single point with band energies (24 atoms, 12 k-points, bands at 2 k-points, spin-polarised): 43 s on 16 vCPUs (AMD EPYC).", "HSE06 single point with band energies (24 atoms, 12 k-points, bands at 2 k-points, spin-polarised): 40 s on 32 vCPUs (AMD EPYC).", "PBEsol+U single point, 2 runs (24 atoms, 9 k-points, spin-polarised): 16 s each on 4 vCPUs (AMD EPYC).", "PBEsol+U search for the lowest filling of the orbitals (24 atoms, 9 k-points, spin-polarised, light settings): 52 s on 4 vCPUs (AMD EPYC).", "HSE06 single point, unfinished, 2 runs (48 atoms, 4 k-points, spin-polarised, cell with vacuum): 5.0 to 13 h each on 16 vCPUs (AMD EPYC).", "HSE06 single point, 2 runs (48 atoms, 4 k-points, spin-polarised, cell with vacuum): 23 to 28 min each on 32 vCPUs (AMD EPYC).", "Together these used 326 vCPU-hours.", "These runs were for 4 cuts of its faces together."]}}